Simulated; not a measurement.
{"formula": "Rb3Ac2BiS6", "space_group": "C2/m", "property": "point defect", "of": {"defect": "Ni on Bi's site"}, "method": {"name": "r²SCAN+rVV10 supercell at one k-point, searched from several starting structures in PBEsol, corrected for its size, and set against HSE06's band edges", "program": "VASP 6.6.1, with our DFT code for the band edges and the permittivity, and pydefect 0.10.1 for the correction", "known_error": "Twenty-nine levels of Ti to Cu, nearly all in tetrahedral semiconductors, were 0.2 eV from measured ones on average, but both in gaps of over 3.5 eV were 0.8 too high; formation energies were 0.5 eV off for Schottky and Frenkel pairs, nearly all in halides, and a like calculation of neutral oxygen vacancies was 0.8 eV off."}, "notes": ["Charges from +3 to −3 were calculated, in a supercell of 48 atoms whose images lie 11.8 Å apart. There, at one mean-value k-point, away from Γ, VASP relaxed 39 defect structures with PBEsol, and then, with r²SCAN+rVV10, the best at each charge that the defect held. A relaxation stops, often at its first step in the second functional, once it is predicted to gain under 4 meV more in the first or 8 meV in the second, and that gain is counted. One that runs out of steps may have up to 50 meV left. The size correction (after Kumagai and Oba) uses a static permittivity of 9 to 22 by axis.", "The remaining notes are on the crystal's structure and ground state.", "Without spin–orbit coupling, the gap in r²SCAN+rVV10 of a compound of Pb, Bi or Po can be far wider than the real one, as it is in PbTe and Bi₂Te₃.", "With spin–orbit coupling a gap in r²SCAN+rVV10 is usually too narrow, so it needn't be nearer the real one than the gap without."], "caution": "Some of these results are doubtful; see the notes after them.", "structure": {"cell": {"a": 7.508, "b": 13.004, "c": 8.04, "beta": 108.14}, "sites": [["Rb", "2a", 0, 0, 0], ["Rb", "4g", 0, 0.3337, 0], ["Bi", "2d", 0, 0.5, 0.5], ["Ac", "4h", 0, 0.1667, 0.5], ["S", "4i", 0.2467, 0, 0.7055], ["S", "8j", 0.2295, 0.3391, 0.7059]], "relaxed_in": "r²SCAN+rVV10", "starting_structure": "a calculated one from the Alexandria database"}, "values": {"host_band_gap_eV": 3.76, "stable_charges": null, "transition_levels": [{"charges": "+3/+2", "above_valence_band_eV": 0.26, "below_conduction_band_eV": 3.5}, {"charges": "+2/+1", "above_valence_band_eV": null, "below_conduction_band_eV": null}, {"charges": "+1/-1", "above_valence_band_eV": null, "below_conduction_band_eV": null}, {"charges": "-1/-2", "above_valence_band_eV": 2.24, "below_conduction_band_eV": 1.52}, {"charges": "-2/-3", "above_valence_band_eV": 3.48, "below_conduction_band_eV": 0.28}], "formation_energy_with_fermi_level_at_valence_band_top_eV": {"+3": 0.76, "+2": 1.02, "+1": null, "0": 2.78, "-1": 3.61, "-2": 5.86, "-3": 9.34}, "formation_energy_with_fermi_level_in_mid_gap_eV": 1.73, "growth_for_these_energies": {"favours_the_defect": "most", "chemical_potentials_from_elements_at_0_K_eV": {"Ni": -0.94, "Bi": -1.19}, "in_equilibrium_with": ["solid RbAcS₂ (structure by analogy)", "solid RbBiS₂ from the Materials Project", "solid AcS₂ (structure by analogy)", "solid Rb₂S₃ from the Materials Project", "solid Rb₂Ni₃S₄ from the Materials Project"]}, "unpaired_electrons": {"+3": 4, "+2": null, "+1": 0, "-1": 2, "-2": 1, "-3": 0}, "capture_of_a_carrier": {"charge_before": -2, "captures": "hole", "zero_phonon_line_eV": 2.24, "relaxation_energy_eV": 0.71, "mean_phonon_energy_meV": 20, "huang_rhys_factor": 35.3, "classical_barrier_to_nonradiative_capture_eV": 0.82, "emission_peak_if_radiative_eV": 1.53, "emission_width_at_300_K_eV": 0.46}}, "ground_state": {"method": "r²SCAN+rVV10", "program": "our DFT code", "energy_above_hull_meV_per_atom": 3, "magnetic_order": "none"}, "notes_on_the_results": {"notes": ["Aligned by the mean electrostatic potential, HSE06's valence-band top lies 0.28 eV below r²SCAN+rVV10's, and its conduction-band bottom 0.22 eV above r²SCAN+rVV10's, whose gap is 3.26 eV with the supercell's settings. These values leave out spin–orbit coupling, which narrows the ground state's gap by 0.53 eV. Unless it is said below, a deep level stays put while those edges move, so its depth changes by that edge's shift.", "At a charge of −1, with two unpaired electrons and 83% of the atoms' spin on one Ni, it has 3 S at 2.28 Å, where Bi had 6 S at 2.88 Å (of which 3 S are now 3.81 to 3.88 Å away), and lies 1.0 Å off the site. At a charge of −2, with one unpaired electron and 92% of the atoms' spin on one Ni, it has 3 S at 2.27 to 2.30 Å, where Bi had 6 S at 2.88 Å (of which 3 S are now 4.29 to 4.36 Å away), and lies 1.5 Å off the site. At a charge of −3, it has 3 S at 2.26 to 2.34 Å, where Bi had 6 S at 2.88 Å (of which 3 S are now 4.35 to 4.55 Å away), and lies 1.6 Å off the site. At a charge of +2, with one unpaired electron and 66% of the atoms' spin on one Ni, it has 4 S at 2.24 to 2.36 Å, where Bi had 6 S at 2.88 Å (of which 2 S are now 3.57 to 3.87 Å away), and lies 1.0 Å off the site, and one S atom has moved 2.4 Å towards the defect's site, and two S have formed a bond of 2.10 Å. At a charge of +3, with four unpaired electrons and 51% of the atoms' spin on one Ni, it has 4 S at 2.22 to 2.26 Å, where Bi had 6 S at 2.88 Å (of which 2 S are now 3.46 to 3.69 Å away), and lies 0.9 Å off the site, and one S atom has moved 2.5 Å towards the defect's site, and two S have formed a bond of 2.09 Å.", "At a charge of +1 it or the atoms near it can rearrange, but the best such structure that was found misses being stable by 0.14 eV where it comes nearest: it has 6 S at 2.42 to 2.45 Å, where Bi had 6 S at 2.88 Å.", "These energies put the crystal 3 meV per atom above its competing phases of other formulas, which is within the functional's error, so it is taken as level with them, which narrows the chemical potentials' range or fixes them.", "At a charge of −2 the defect can capture a hole from the valence-band top, which frees 2.24 eV. The atoms then move, by 4.3 amu^½ Å in mass-weighted distance, and give 0.71 eV to phonons, so the emission peaks at 1.53 eV. Of that relaxation, 0.27 eV is the correction for the cell's size, mostly for the ions' polarisation beyond it. The motion and its forces are only those within the cell. By the forces that set off that motion, the phonons' mean energy is 20 meV, and so the Huang–Rhys factor is 35. That makes the band 0.28 eV wide at half its height in the cold, and 0.46 eV at 300 K. The two states' parabolas cross 0.82 eV up, which is the classical barrier to capture without light. Any error in HSE06's gap passes into these energies. Stiff modes rule the phonons' mean energy, so the Huang–Rhys factor is a lower bound. This isn't the light of a transition within Ni's own d or f shells, which wasn't calculated. The hole is taken from its band's edge, though by this method it first traps itself in this crystal, by 0.32 eV, which would lower the zero-phonon line by as much. In our tests in GaN, this method's emission peaks were 0.15 to 0.9 eV too low.", "Where Ni has a partly filled d or f shell, its levels are less sure, since r²SCAN misplaces such a shell. The spin isn't settled, since with three unpaired electrons the charge of +2 lies only about 0.08 eV higher than with one. That near the valence-band top, and at so high a charge, (+3/+2) may not lie in the gap at all, given the error of the correction for the cell's size. That near the conduction-band bottom, and at so high a charge, (−2/−3) may not lie in the gap at all, given the error of the correction for the cell's size.", "The closed shell at a charge of +1 came out unstable beside a stable open one, from whose structure it wasn't started. So a lower form or spin of it may have been missed, and its energy and levels aren't settled.", "These numbers aren't settled, and are only for information. The charges that came out stable are +3, +2, −1, −2 and −3. With the Fermi level at the valence-band top, the formation energy came out at 2.03 eV at a charge of +1. Counted from the valence-band top, the runs put the level (+2/−1) at 0.86 eV.", "With the Fermi level less than 0.83 eV below the conduction-band bottom its energy is below zero, so it would form until it had pushed the Fermi level back.", "The level (+3/+2) lies inside r²SCAN's own valence band, and would leave the gap if it moved with that edge to HSE06's. By this method, the last hole at a charge of +3 is bound hardly more deeply, if at all, than one that traps itself in the perfect crystal, which gains 0.32 eV with its self-interaction avoided. So it may belong or pass to the host, and that charge may not be stable. Only the nearest neighbours are listed, so longer bonds may be left out. In such a compound of Bi, HSE06's gap may be too wide as well as too narrow, and the levels' depths err with it. The edges' error also passes into the formation energies of charged states, and of those with a shallow or localised carrier."]}, "run_times": {"this_property": ["Our DFT code, r²SCAN single point, 2 runs (12 atoms): 9 s (3×3×3 k-mesh) and 23 s (5×5×5 k-mesh) on 4 vCPUs (AMD EPYC).", "Our DFT code, r²SCAN single point with band energies, 3 runs (12 atoms, 3×3×3 k-mesh): from 13 s (bands at 75 k-points) to 14 s (bands at 78 k-points) on 16 vCPUs (AMD EPYC), summing to 40 s.", "Our DFT code, r²SCAN single point with band energies (12 atoms, 63 k-points, bands at 4 k-points): 28 s on 4 vCPUs (AMD EPYC).", "Our DFT code, HSE06 single point with band energies (12 atoms, 18 k-points, bands at 6 k-points): 3.9 min on 16 vCPUs (AMD EPYC).", "Our DFT code, r²SCAN DFPT Γ-point phonons, permittivity and Born charges with their ground state (12 atoms, 3×3×3 k-mesh, 4×4×4 k-mesh for the field's response in a reduced basis, 384-point k-mesh for the sum of the electric susceptibility): 3.8 min on 16 vCPUs (AMD EPYC).", "pydefect, finite-size charge corrections, 42 runs: 2 to 3 s each on 4 vCPUs, summing to 88 s.", "Its runs, timed or not, include those on the perfect crystal, and any on an element, but not those behind its hull of competing phases."]}}